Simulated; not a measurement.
{"formula": "Ba2MgPuO6", "space_group": "Fm-3m", "property": "relaxed structure and formation energy", "method": {"name": "r²SCAN+U (U = 1 eV on Pu)", "program": "dft", "known_error": "On 18 oxides and halides of Np and Pu in our tests, each left out of the fit of its elements' energies, it missed measured formation enthalpies by 0.04 eV per atom on average, but, partly against estimated enthalpies, it put some halides 0.05 to 0.27 too low."}, "notes": ["A learned potential took the relaxation's first steps, and DFT finished it. No distortion of lower symmetry was looked for, except any that an order of spins or orbitals brings, so the crystal may be unstable against one.", "The values with spin–orbit coupling rest on a further run, with no atom moved and the spins started along c. All the others leave it out.", "The hull is built from a list of measured and predicted phases of these elements, in the same method. Most of those were relaxed by a learned potential and then loosely by DFT, which in a few left the potential's cell as it was.", "The energies of the metals with a U, and of O₂, F₂ and Cl₂, each have a shift that is fitted to measured formation enthalpies.", "The density takes Pu's mass number as 244.", "The formation energy is relative to bcc Ba, hcp Mg, Pu's fitted energy and O₂'s fitted energy.", "Our list of phases has no other structure of this formula, so none was compared.", "The moments on plutonium are the spins alone, without the orbital moment, which opposes the spin and is usually as large or larger. The real moments on plutonium, and their order, may be quite different, or they may vanish.", "Plutonium has no stable isotope, so this crystal is radioactive.", "Its gap is called direct or indirect in the zone of the magnetic cell, which is twice as large as the crystal's primitive cell and folds its bands.", "The formation energy isn't corrected for spin–orbit coupling.", "In our tests on NpO₂ and PuO₂, the gap in r²SCAN+U was 0.9 to 1.4 eV too narrow (against the measured gaps in McCleskey et al., J. Appl. Phys. 113, 013515, 2013).", "With spin–orbit coupling a gap in r²SCAN+U is usually too narrow, so it needn't be nearer the real one than the gap without.", "r²SCAN+U can choose the wrong magnetic order, or give one to a crystal that really has none."], "caution": "Some of these results are doubtful; see the notes after them.", "values": {"formation_energy_eV_per_atom": -3.049, "energy_above_hull_meV_per_atom": 0, "band_gap_eV": 1.3, "gap_is_direct": true, "least_direct_gap_eV": 1.3, "density_g_per_cm3": 7.3, "volume_Å3_per_atom": 14.54, "magnetic_order": "antiferromagnetic", "kind_of_order_is_decided_in_this_method": true, "net_moment_μB_per_formula_unit": 0.0, "band_gap_with_spin_orbit_eV": 1.18, "dimensions_of_bonding": 3, "is_polar": false, "nearest_neighbours_Å": {"Pu–O": 2.06, "Mg–O": 2.11, "Ba–O": 2.95}, "neighbours": {"Ba": "12 O at 2.95 Å [BaO₁₂ cuboctahedron]", "Mg": "6 O at 2.11 Å [MgO₆ octahedron]", "Pu": "6 O at 2.06 Å [PuO₆ octahedron]", "O": "1 Pu at 2.06 Å, 1 Mg at 2.11 Å and 4 Ba at 2.95 Å"}, "shortest_distances_of_other_pairs_Å": {"Ba–Mg": 3.61, "Ba–Pu": 3.61}, "lowest_mixture_of_other_formulas": [{"formula": "Ba2PuO5", "space_group": "C2/c", "share_of_atoms": 0.8, "formation_energy_eV_per_atom": -3.037, "structure_is_from": "Alexandria"}, {"formula": "MgO", "space_group": "Fm-3m", "share_of_atoms": 0.2, "formation_energy_eV_per_atom": -3.047, "structure_is_from": "the Materials Project"}], "energy_above_that_mixture_meV_per_atom": -10}, "measured": ["Measured: formation enthalpy -2995.8 kJ/mol (single crystal, 298.15 K)."], "structure": {"cell": {"a": 8.347}, "sites": [["Ba", "8c", 0.25, 0.25, 0.25], ["Mg", "4a", 0, 0, 0], ["Pu", "4b", 0.5, 0.5, 0.5], ["O", "24e", 0.2527, 0, 0]], "relaxed_in": "r²SCAN+U (U = 1 eV on Pu)", "before_relaxation": {"source": "a calculated one from the Alexandria database", "space_group": "Fm-3m", "cell": {"a": 8.43}, "sites": [["Ba", "8c", 0.25, 0.25, 0.25], ["Mg", "4a", 0, 0, 0], ["Pu", "4b", 0.5, 0.5, 0.5], ["O", "24e", 0.2535, 0, 0]]}}, "notes_on_the_results": {"notes": ["Through its 12 O, Ba shares faces with 6 Ba, 4 Mg and 4 Pu, and corners with 12 Ba. Through its 6 O, Mg shares faces with 8 Ba, and corners with 6 Pu. Through its 6 O, Pu shares faces with 8 Ba, and corners with 6 Mg.", "The relaxed crystal is itself among the listed phases, one built by analogy with a form of Ba₂MgUO₆.", "An order of the f orbitals strains the crystal by up to 0.4%, which is averaged out in the structure that is given.", "Occupations of the f shells' natural orbitals, out of 1 for each spin, with U = 1 eV on Pu: Pu, majority 0.99, 0.98, 0.47 × 2, 0.34, 0.20 × 2 and minority 0.27, 0.26 × 2, 0.15 × 2, 0.10, 0.00. These 5f orbitals are found without spin–orbit coupling, which would mix them, so the real states are combinations of them.", "The electrons with a U may settle in several states, and this is the lowest that a search found in this cell. The orbitals with a U have less symmetry than the starting structure, and the atoms were free to follow."]}, "run_times": {"relaxation_and_ground_state": ["The learned potential PET-OMat, first guess at the structure, which DFT may not use (10 atoms): 8 s on 4 vCPUs (Intel Xeon).", "r²SCAN+U single point, 14 runs: from 8 s (10 atoms, 4×4×4 k-mesh, light settings) to 46 s (10 atoms, 4×4×4 k-mesh, spin-polarised) on 4 vCPUs (Intel Xeon), summing to 6.3 min.", "r²SCAN+U search for the lowest filling of the orbitals, 3 runs (spin-polarised, light settings): from 18 s (20 atoms, 8 k-points) to 86 s (10 atoms, 16 k-points) on 4 vCPUs (Intel Xeon), summing to 2.8 min.", "r²SCAN+U relaxation, 3 runs (10 atoms, 4×4×4 k-mesh, spin-polarised): from 85 s (6 steps) to 5.6 min (9 steps) on 4 vCPUs (Intel Xeon), summing to 8.4 min.", "r²SCAN+U relaxation, 2 runs (spin-polarised, 2 steps): 14 s (10 atoms, 320 k-points) and 59 s (20 atoms, 160 k-points) on 16 vCPUs (AMD EPYC).", "r²SCAN+U single point with band energies, 4 runs (20 atoms, spin-polarised): from 12 s (24 k-points, bands at 10 k-points) to 71 s (160 k-points, bands at 26 k-points) on 16 vCPUs, summing to 2.5 min.", "r²SCAN+U+SOC single point with band energies, 2 runs (20 atoms, 24 k-points): 88 s (bands at 10 k-points) and 8.4 min (with a search for the band edges over many further k-points) on 16 vCPUs (AMD EPYC).", "Together these used 4.8 vCPU-hours."]}}